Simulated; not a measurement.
{"formula": "TiAl3", "space_group": "I4/mmm", "property": "dilute substitutional solute", "of": {"solute": "Sn"}, "method": {"name": "r²SCAN supercell, relaxed in a fixed cell and corrected for its strain", "program": "dft", "known_error": "In pure non-magnetic metals, plain r²SCAN missed 22 measured heats of solution by 0.13 eV on average and up to 0.5, 32 changes of volume by 0.6 Å³ and up to 3.8, with transition metals' the worst, and 18 bindings with a vacancy by 0.07 eV and up to 0.2, and all three heats at saturation were 0.3 to 0.7 eV too high; no compound was checked."}, "notes": ["One atom of Sn took the place of one of Al or Ti in a supercell of 80 atoms that repeats every 8.6 Å, and the atoms were relaxed in the fixed cell. Each of seven unlike sites was calculated.", "An element's sites are numbered in the order in which the structure lists them."], "values": {"replaces": "Al", "site": ["Al", "4d", 0, 0.5, 0.25], "heat_of_solution_from_its_element_eV": 0.2, "chemical_potential_of_the_replaced_atom_for_that_heat_from_its_element_eV": -0.34, "heat_of_solution_at_saturation_eV": 0.21, "change_of_volume_Å3_per_solute_atom": 6.4}, "structure": {"cell": {"a": 3.853, "c": 33.607}, "sites": [["Ti", "4e", 0, 0, 0.0583], ["Ti", "4e", 0, 0, 0.3135], ["Al", "4c", 0, 0.5, 0], ["Al", "4d", 0, 0.5, 0.25], ["Al", "4e", 0, 0, 0.1873], ["Al", "4e", 0, 0, 0.4377], ["Al", "8g", 0, 0.5, 0.1236]], "relaxed_in": "r²SCAN", "starting_structure": "a calculated one from the Materials Cloud three-dimensional crystals database, as copied in the data set Massive Atomic Diversity"}, "ground_state": {"method": "r²SCAN", "program": "dft", "energy_above_hull_meV_per_atom": 0, "magnetic_order": "none"}, "notes_on_the_results": {"notes": ["Its heat of solution on Al2 is 0.20 eV, counted from grey Sn (space group Fd-3m). That is for the growth of the host that favours the solute most, with a chemical potential, counted from the element at 0 K, of −0.34 eV for Al, in equilibrium with solid TiAl₂ from the Materials Project. The heat would be 0.32 eV on Al5, 0.41 eV on Al3, 0.68 eV on Al4, 0.71 eV on Al1, 1.89 eV on Ti2 and 2.07 eV on Ti1, in the growth that favours each. So those differences needn't be site preferences. The Sn prefers the site of Al2 to that of Ti2 by 2.71 eV where the host is grown poorest in Al, and the site of Al2 to that of Ti2 by 1.35 eV where it is poorest in Ti. At saturation the heat on Al2 is 0.21 eV, with chemical potentials, counted from the elements at 0 K, of 0.00 eV for Sn and −0.33 eV for Al, in equilibrium with elemental Sn and solid Ti₂Sn₃ from the Materials Project. The higher the heat at saturation, the less dissolves. r²SCAN puts grey tin about 0.1 eV too low beside the metal, which raises a heat that is counted from it.", "With the Sn on Al2, relaxing moves the nearest atoms: 8 Al by 0.09 Å outwards; 4 Ti by 0.02 Å outwards. The Sn stays on the site, and as nearest neighbours has 8 Al at 2.80 to 2.95 Å and 4 Ti at 2.89 Å. By the cell's stress and the host's bulk modulus, each atom of Sn would swell the crystal by 6.4 Å³, or 41% of a mean atom's volume. This state has no moments, and no run started with one on the solute.", "On Al5 the Sn would change the volume by +6.8 Å³, and has 8 Al at 2.81 to 2.97 Å and 4 Ti at 2.87 to 2.94 Å. On Al3 it would change the volume by +7.2 Å³, and has 4 Ti at 2.75 Å and 8 Al at 2.93 Å. On Al4 it would change the volume by +7.7 Å³, and has 4 Ti at 2.76 Å and 8 Al at 2.90 Å. On Al1 it would change the volume by +7.4 Å³, and has 4 Ti at 2.78 Å and 8 Al at 2.80 to 2.93 Å. On Ti2 it would change the volume by +12.1 Å³, and has 12 Al at 2.83 to 2.97 Å.", "No site between the atoms was calculated. Each cell was relaxed again after the Sn had been pushed 0.3 Å off its place, so that no symmetry could hold it. That gained no more than 0.02 eV. A lower form may still have been missed. Zero-point motion and the entropy of vibrations are left out."]}, "run_times": {"this_property": ["Choice of a supercell: 3 s on 16 vCPUs (AMD EPYC).", "r²SCAN single point, 17 runs: from 40 s (16 atoms, 700 k-points) to 5.2 min (80 atoms, 140 k-points) on 16 vCPUs (AMD EPYC), summing to 42 min.", "r²SCAN relaxation in a fixed cell, 21 runs (80 atoms, 18 k-points): from 28 s (4 steps) to 91 s (6 steps) on 16 vCPUs (AMD EPYC), summing to 24 min.", "Together these used 18 vCPU-hours.", "Its runs, timed or not, include those on the perfect crystal, but not any shared ones behind its elements' energies and its competing phases."]}}